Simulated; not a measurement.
{"formula": "CrRh6Zn", "space_group": "P4/mmm", "property": "electric field gradients and quadrupole couplings", "method": {"name": "r²SCAN", "program": "dft", "known_error": "In our tests on 74 crystals, none a known magnet or with a U, 83 quadrupole couplings lay typically 10% from the measured ones, but small ones can be far off, and in four salts with nearly degenerate d orbitals Fe's Mössbauer splittings were mostly 1.6 to 3 times too large."}, "notes": ["The gradients are for atoms at rest. Vzz is the tensor's principal value of largest size. A coupling is the size of eQVzz/h, for the isotope's tabulated quadrupole moment Q (Stone, IAEA, INDC(NDS)-0833, 2021). A site's number counts its element's sites in the structure's order.", "The gradients are those of the magnetic state, whose order, uneven filling of the orbitals or slight distortion can give a site a gradient or an asymmetry that the structure's symmetry forbids. Where it makes a site's atoms differ, the largest is given. An NQR line leaves out the hyperfine field of that order, which would split it.", "The remaining notes are on the crystal's structure and ground state.", "r²SCAN puts the magnetic metals Cr, Fe and Co too low in energy beside many of their compounds, so one that has been made can seem unstable, most of all where that element is among its competing phases.", "r²SCAN can give a metal moments that are too large, or that the real one lacks, and can choose the wrong order."], "caution": "Some of these results are doubtful; see the notes after them.", "structure": {"cell": {"a": 3.783, "c": 7.587}, "sites": [["Cr", "1a", 0, 0, 0], ["Rh", "1c", 0.5, 0.5, 0], ["Rh", "1d", 0.5, 0.5, 0.5], ["Rh", "4i", 0, 0.5, 0.2458], ["Zn", "1b", 0, 0, 0.5]], "relaxed_in": "r²SCAN", "starting_structure": "a calculated one from the Alexandria database"}, "values": {"sites": {"Cr": {"Vzz_1e21_V_per_m2": -0.42, "asymmetry": 0.0, "isotope": "53Cr", "quadrupole_coupling_size_MHz": 1.52, "highest_NQR_line_MHz": 0.762}, "Rh1": {"Vzz_1e21_V_per_m2": -3.1, "asymmetry": 0.0}, "Rh2": {"Vzz_1e21_V_per_m2": -0.85, "asymmetry": 0.0}, "Rh3": {"Vzz_1e21_V_per_m2": -1.67, "asymmetry": 0.39}, "Zn": {"Vzz_1e21_V_per_m2": 0.73, "asymmetry": 0.0, "Vzz_axis": "along c", "isotope": "67Zn", "quadrupole_coupling_size_MHz": 2.14, "highest_NQR_line_MHz": 0.642}}}, "ground_state": {"method": "r²SCAN", "program": "dft", "energy_above_hull_meV_per_atom": 34, "magnetic_order": "antiferromagnetic"}, "notes_on_the_results": {"notes": ["At Cr, Rh1, Rh2 and Rh3, a coarser mesh of k-points may change the gradient by up to a quarter, or by 0.04 × 10²¹ V/m² where it is small."]}, "run_times": {"this_property": ["r²SCAN single point with electric field gradients, 2 runs (16 atoms, spin-polarised): 17 s (392 k-points) and 40 s (864 k-points) on 16 vCPUs (AMD EPYC)."]}}